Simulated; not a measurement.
{"fragment": "Si", "formula": "Si", "face": "θ-CuAl₂(001)", "about": "Part of a network of reactions for the thermal atomic layer deposition of CuAl2 on itself. The slab was cut from the crystal at rev-vdW-DF2's lattice (a = 6.044, c = 4.870 Å), and is 7.1 Å thick, with its lowest 55% of atoms held and Al outermost. In rev-vdW-DF2 it had the lowest surface energy of 29 endings of 9 low-index faces that aren't polar, each in its smallest cell, at chemical potentials midway between those of the film's equilibria with its two neighbouring solids. In rev-vdW-DF2's tests of this slab with Cl, CO and an adatom, a finer k-mesh than the energies' moved an energy of adsorption by up to 0.07 eV (5.8%), a wider cell (where the site was the same) by 0.02 eV (1.8%), and more held layers by 0.10 eV (8.0%), where the percentages are of those energies' mean size. The film is taken to be this form of the crystal, though it may grow in another, or be amorphous.", "method": "Plane-wave PAW DFT. rev-vdW-DF2 made the structures and vibrations, from starts that learned potentials proposed, and r²SCAN+rVV10, optB88-vdW and RPBE are single points on those structures. optB88-vdW is close kin to rev-vdW-DF2, so their agreement shows little, and RPBE has no dispersion, so it binds large fragments too weakly. A star marks what is adsorbed. Each fragment is alone in its cell on a clean face, where a film that grows is crowded and rough. Energies are electronic, with no zero-point energy unless they say so. The slab is Al64Cu24, with its lowest 48 atoms held, in a cell of 1.46 nm² by 22.5 Å, with a dipole correction. Its k-mesh is 3×3 for structures and 3×3 for energies, which are extrapolated from a Gaussian smearing of 0.2 eV. Each energy had a search for lower electronic states. rev-vdW-DF2's also tested for a magnet, and the other methods have spin only where it found one. Free molecules and solids were relaxed in rev-vdW-DF2 too, in cells and meshes of their own, and each method has one cutoff for them and the slab. Atoms count as bonded within 1.22 times the sum of their covalent radii plus 0.1 Å, and hollows of different stacking aren't told apart. Wavenumbers are with the slab held still, so by the reduced mass the stretch of a bond to one of its atoms is too low, by up to about half where that atom is much the lighter.", "search": "The learned potential PET-MAD relaxed 32 starts, which were made by docking it at random sites. Another learned potential relaxed 48 more starts. DFT relaxed 2 of the proposed structures.", "known_errors": ["Against 9 binding energies of H, O and small molecules on Ru, Rh and Ir, derived from measurements, the mean absolute error was 0.33 eV (29% of the mean size) in rev-vdW-DF2, 0.49 (43%) in r²SCAN+rVV10, 0.33 (29%) in optB88-vdW and 0.29 (25%) in RPBE. In rev-vdW-DF2, all of them were too strong. RPBE's error is mostly that of NH₃ and two alkanes, which it binds too weakly or not at all. In rev-vdW-DF2, 7 differences between them of over 0.2 eV (0.61 on average) were 25% off, and 100% had the right sign. So rev-vdW-DF2 missed our pass mark (0.2 eV and 25%, with differences under 50% off and 85% right in sign). Trends between faces are barely tested. No measured case had a halogen, a precursor or a large ligand, or was on Mo or a compound.", "No measured case had B, Si, P, a bare cluster or a C–C scission, and the error in an energy of formation grows with each atom.", "A random 75 early fragments were searched again, about three times as hard and from another seed. In rev-vdW-DF2 that found a state over 0.1 eV lower (3% of a mean formation energy) in 6 of them, by at most 0.8 eV. The larger ones among them had had about 50 to 65 starts on PET-MAD, where later ones have 112."], "formation_energy_eV": {"reaction": "SiH4(g) → Si* + 2 H2(g)", "rev-vdW-DF2": -0.45, "r²SCAN+rVV10": -0.39, "optB88-vdW": -0.36, "RPBE": -0.34, "range": "0.11 eV, 29% of their mean size (0.09 eV without RPBE)", "signs": "agree"}, "in_rev-vdW-DF2": {"bonded": "Si to 4 Al and 1 Cu", "bonds_to_the_slab_Å": {"Si1–Cu(s)": [2.47], "Si1–Al(s)": [2.57, 2.57, 2.57, 2.57]}, "bader_charge_e": -1.31, "work_function_eV": {"clean": 4.06, "with_it": 4.21}, "d_band_centre_of_the_bonded_atoms_when_clean_eV": -3.8, "largest_move_of_a_slab_atom_Å": 0.18, "wavenumbers_cm-1": "210 210 253", "poses_and_their_eV_above_it_on_the_structures_mesh": [["Si to 4 Al and 1 Cu", 0.0], ["Si to 4 Al", 0.44]], "structure_Å": "Si1 0.00 0.00 1.37; Cu(s) 0.00 0.00 -1.10; Al(s) 0.98 2.05 0.16; Al(s) 2.05 -0.98 0.16; Al(s) -2.05 0.98 0.16; Al(s) -0.98 -2.05 0.16"}, "run_times": ["a search for a fragment's poses with the learned potential PET-MAD (89 atoms): 81 s on 16 vCPUs (AMD EPYC).", "relaxations with a learned potential, and not DFT (89 atoms): 4 s on one shared H100.", "rev-vdW-DF2 relaxation of a slab, 3 runs (88 to 89 atoms): 45 to 124 s each on 16 vCPUs (AMD EPYC).", "rev-vdW-DF2 single point on a slab, with a search for lower electronic states, 3 runs (88 to 89 atoms): 23 to 252 s each on 16 vCPUs (AMD EPYC).", "r²SCAN+rVV10 single point on a slab, with a search for lower electronic states, 2 runs (88 to 89 atoms): 96 to 159 s each on 16 vCPUs (AMD EPYC).", "optB88-vdW single point on a slab, with a search for lower electronic states, 2 runs (88 to 89 atoms): 29 to 57 s each on 16 vCPUs (AMD EPYC).", "RPBE single point on a slab, with a search for lower electronic states, 2 runs (88 to 89 atoms): 28 to 46 s each on 16 vCPUs (AMD EPYC).", "rev-vdW-DF2 force constants of an adsorbate by finite differences in the DFT code (89 atoms): 167 s on 16 vCPUs (AMD EPYC)."]}